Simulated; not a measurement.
{"defect": "interstitial C", "place": "4.3 Å into the amorphous HfO₂ from interface 1, amorphous InGaZn₄O₇ under amorphous HfO₂", "stack": "amorphous HfO₂ on amorphous InGaZn₄O₇", "series": ["interstitial C in a stack of amorphous HfO₂ on amorphous InGaZn₄O₇, by its depth at interface 2, amorphous InGaZn₄O₇ over amorphous HfO₂"], "model": "The clean cell has 263 atoms and is 11.0 × 11.0 Å in the plane. It repeats 14 Å of amorphous InGaZn₄O₇ and 12 Å of amorphous HfO₂, with no vacuum. The periodic stack has 14 Å of amorphous InGaZn₄O₇ and 12 Å of amorphous HfO₂, with two abrupt interfaces and no hydrogen. Both glasses were melted and quenched together, with walls to keep their cations from mixing, on the learned potential NEP89, and then annealed on the learned potential PET-MAD, while a restraint kept the layers from polarising along the normal. This one was chosen from 10 that r²SCAN relaxed, by their energies, gaps, built-in fields and odd coordinations. r²SCAN aged it by keeping whichever of 560 local disturbances lowered it, and relaxed its atoms and its period at a fixed area. It is one model of many possible local structures.", "method": "Plane-wave PAW DFT in our DFT code, with waves that fade out about a cutoff of 510 eV and end at 561, the one k-point (¼, ¼, ¼) and 0.01 eV of Gaussian smearing. The meta-GGA r²SCAN and the screened hybrid HSE06 each relaxed all the atoms, at a fixed lattice. The learned potential PET-MAD, which knows no charge, relaxed 122 starts near this site and proposed 32 forms. Rough neutral single points, and then the relaxed states' orbitals, suggested which charges could be stable with the Fermi level between about -0.1 and 4.1 eV on HSE06's scale below. No charge past ±4 was tried, nor past ±2 in a cell that differs from the clean one only by an O atom or an added H. r²SCAN relaxed the likeliest forms, and some that were built by rule, with the charge +4, +3, +2 or 0. In each charge that it held, it also relaxed any new form among the lowest two that another learned potential found from those forms and 32 or more distortions. That search had two rounds, whose starts and forms are counted together, repeats included. The second had more and other distortions, and handed up to twice as many forms to r²SCAN. HSE06 relaxed the lowest of them and further starts, with the charge +4, +3 or +2. Each charge's lowest state was then solved again, in every functional, with a free spin and a search for lower electronic states. A charge counts only if it stays at the defect. Its periodic images are removed by this study's own solution of Komsa and Pasquarello's model, with a Gaussian charge and a fitted dipole between layers of calculated permittivity, lined up at the far atoms. As a check, HSE06 relaxed each state again in a cell of twice the area, without that search. A layer's band edges are calculated apart, in the same functional on a k-mesh, and lined up by the potential at its inner atoms. They are the bulk material's, and lack a thin layer's confinement, though a monolayer's are those of the lone sheet. A crystal's have r²SCAN's shift from spin–orbit coupling, which nothing else has, and a glass's lie in the tails of its bands. No energy has vibrations or temperature.", "known_errors": "Against 10 measured levels of dangling bonds at Si and SiC under SiO₂, HSE06 was 0.58 eV off on average (28% of the gap). That failed our check, as it did no better between like cases than predicting no change. On Si its +1/0 levels were on average 0.31 eV too low (28%), and its 0/−1 levels 0.13 eV too high (12%). On SiC those of a C adatom over a second-layer C, which may not be the measured centre, were 2.01 eV too high (62%). Against 46 measured levels of main-group defects in bulk crystals, placed in the middle of such stacks' channels, HSE06 gave a value for 43, and was 0.13 eV off on average (7% of the gap). That missed our marks, but beat predicting no change between like cases. Against 24 measured levels of transition metals placed likewise, HSE06 was 0.18 eV off on average (13% of the gap). That passed our check. Against 9 measured levels in insulators, which are less surely assigned, HSE06 gave a value for 7, and was 0.54 eV off on average (8% of the insulator's calculated gap), mostly too low. That missed our marks, but beat predicting no change between like cases. Against 36 measured valence offsets at insulators, HSE06 was 0.73 eV off on average (36% of their size), mostly too low. That missed our marks, but beat predicting no change between like cases. HSE06's isotropic hyperfine couplings were a median of 22% from 9 measured ones. That missed our marks, but beat predicting no change between like cases. A 4×4 k-mesh moved r²SCAN's formation energies of seven defects by up to 0.03 eV (about 1%) in a stack on Si that is 12 Å wide, and a Si vacancy's by 0.18 eV (about 5%) in one of 11 Å. The search for forms had one round unless the method says two, and it can miss a lower one, above all in a glass. After one round, a harder search put some charge over 0.1 eV lower in r²SCAN in 18 of 70 random defects, by 0.55 eV on average (19% of those formation energies) and up to 1.3. After two, a third round did so in 8 of 50 others, by 0.47 eV on average (23% of those formation energies) and up to 1.0. A state with fewer than two unpaired electrons had our DFT code's light search for lower electronic states, and its standard one lowered none of 180 such states. In 139 defects, VASP's r²SCAN levels on the same structures differed by 0.02 eV on average (0.8% of the first layer's HSE06 gap).", "notes": ["In charge +2 the atoms ended in different forms in HSE06 and r²SCAN, so part of their difference is one of structure.", "In HSE06's charge +4 and +3 the stack has rebonded well beyond the defect, and an atom over 5 Å away has moved by over 1 Å. Its energy and levels include that rearrangement.", "In HSE06's charge +4, +3 and +2 the atoms that have moved or rebonded reach nearly or right across the cell, so that form may need its own periodic images. ", "The defect may have further levels in its own layer's wider gap, since a charge whose orbital lies in the bands of amorphous InGaZn₄O₇ can't be kept on it here.", "In HSE06 the valence band of amorphous HfO₂ reaches into the gap of amorphous InGaZn₄O₇, to 0.17 eV, so a level or a Fermi level under that lies in that band.", "At a level outside the gap of amorphous InGaZn₄O₇, one of the two charges would in time give its carrier to those bands. It stays at the defect here, since this thin cell's gap is wider or its own atoms hold it."], "conventions": "Edges, levels and orbitals count from each functional's own valence edge of amorphous InGaZn₄O₇, where that layer comes nearest to the defect. A formation energy has the Fermi level there, and exchanges atoms with graphite. A solid element has its r²SCAN structure, a dense k-mesh, and no spin unless it's Cr, Mn, Fe, Co or Ni. Atoms keep their numbers in the clean stack. The near atoms' places count from the defect's centre, with z across the layers. Each is at its periodic image nearest that, so a bond may cross the cell's edge. An IAO charge is an atom's charge in our DFT code's intrinsic atomic orbitals. A distortion includes any shift of whole layers against each other, which so small a cell can exaggerate.", "band_edges_eV": {"HSE06": {"amorphous InGaZn₄O₇": {"valence": 0.0, "conduction": 2.47}, "amorphous HfO₂": {"valence": 0.17, "conduction": 5.73}}, "HISS": {"amorphous InGaZn₄O₇": {"valence": 0.0, "conduction": 3.4}, "amorphous HfO₂": {"valence": 0.2, "conduction": 6.56}}, "TASK": {"amorphous InGaZn₄O₇": {"valence": 0.0, "conduction": 2.25}, "amorphous HfO₂": {"valence": 0.0, "conduction": 5.32}}, "r²SCAN": {"amorphous InGaZn₄O₇": {"valence": 0.0, "conduction": 1.32}, "amorphous HfO₂": {"valence": 0.05, "conduction": 4.49}}}, "lowest held charges as the Fermi level rises through the gap of amorphous InGaZn₄O₇": {"HSE06": ["+4"], "HISS": ["+4"], "TASK": ["+4"], "r²SCAN": ["+4"]}, "charge_transition_levels": [{"charges": "+4/+3", "eV": {"HSE06": 4.12, "HISS": 4.66, "TASK": 3.65, "r²SCAN": 3.15}, "against amorphous InGaZn₄O₇": {"over the conduction edge": ["HSE06", "HISS", "TASK", "r²SCAN"]}, "in_HSE06": {"both_charges_can_be_the_lowest": false, "mass_weighted_distortion_angstrom_root_u": 17.4, "note": "The two charges differ in their bonds, so the distortion and any relaxation energy include that rebonding, which may have a barrier.", "from the edges of amorphous InGaZn₄O₇, eV": {"over_valence": 4.12, "under_conduction": -1.65}, "from the edges of amorphous HfO₂, eV": {"over_valence": 3.95, "under_conduction": 1.61}, "at the fixed atoms of charge +3": {"vertical_level_eV": 1.08, "relaxation_energy_eV": 3.04}}}, {"charges": "+4/+2", "eV": {"HSE06": 3.26, "HISS": 3.77, "TASK": 2.57, "r²SCAN": 2.28}, "against amorphous InGaZn₄O₇": {"over the conduction edge": ["HSE06", "HISS", "TASK", "r²SCAN"]}, "in_HSE06": {"both_charges_can_be_the_lowest": true, "mass_weighted_distortion_angstrom_root_u": 18.7, "note": "The two charges differ in their bonds, so the distortion and any relaxation energy include that rebonding, which may have a barrier.", "from the edges of amorphous InGaZn₄O₇, eV": {"over_valence": 3.26, "under_conduction": -0.78}, "from the edges of amorphous HfO₂, eV": {"over_valence": 3.08, "under_conduction": 2.47}}}, {"charges": "+3/+2", "eV": {"HSE06": 2.39, "HISS": 2.88, "TASK": 1.5, "r²SCAN": 1.42}, "against amorphous InGaZn₄O₇": {"in the gap": ["HSE06", "HISS", "TASK"], "over the conduction edge": ["r²SCAN"]}, "in_HSE06": {"both_charges_can_be_the_lowest": false, "mass_weighted_distortion_angstrom_root_u": 8.8, "note": "The two charges differ in their bonds, so the distortion and any relaxation energy include that rebonding, which may have a barrier.", "from the edges of amorphous InGaZn₄O₇, eV": {"over_valence": 2.39, "under_conduction": 0.08}, "from the edges of amorphous HfO₂, eV": {"over_valence": 2.22, "under_conduction": 3.33}, "at the fixed atoms of charge +2": {"relaxation_energy_eV": 2.19}}}], "U = E(q+1) + E(q−1) − 2E(q), in eV, by q": {"+3": {"HSE06": -1.73, "HISS": -1.77, "TASK": -2.15, "r²SCAN": -1.74}}, "charge_states": [{"charge": "+4", "formation_energy_eV": {"HSE06": -9.36, "HISS": -11.52, "r²SCAN": -5.49}, "in_HSE06": {"net_spin_moment_mu_B": 0, "atoms": [{"atom": "C264", "bonds_angstrom": {"O213": 1.231, "O233": 1.268, "O258": 1.317}, "bond_angles_degrees": [111.7, 123.6, 124.7], "iao_charge": 0.73}, {"atom": "Zn29", "bonds_angstrom": {"O191": 1.886, "O68": 1.957, "O116": 2.011, "O122": 2.115}, "bond_angles_degrees": [84.0, 101.0, 108.4, 112.7, 115.4, 133.1], "iao_charge": 1.49, "iao_charge_in_the_clean_stack": 1.49}, {"atom": "O243", "bonds_angstrom": {"Hf175": 2.066, "Hf174": 2.125, "Hf150": 2.337}, "bond_angles_degrees": [97.8, 101.1, 138.4], "iao_charge": -0.88, "iao_charge_in_the_clean_stack": -0.95}, {"atom": "Zn36", "bonds_angstrom": {"O68": 1.98, "O220": 1.995, "O97": 2.013, "O190": 2.156}, "bond_angles_degrees": [79.6, 84.6, 105.0, 106.6, 132.5, 157.1], "iao_charge": 1.49, "iao_charge_in_the_clean_stack": 1.49}, {"atom": "O72", "bonds_angstrom": {"Hf181": 2.007, "Hf164": 2.039, "Hf146": 2.143}, "bond_angles_degrees": [104.9, 110.0, 128.9], "iao_charge": -0.75, "iao_charge_in_the_clean_stack": -0.75}, {"atom": "Hf178", "bonds_angstrom": {"O194": 1.961, "O205": 1.998, "O94": 2.002, "O229": 2.064, "O224": 2.109, "O258": 2.343}, "iao_charge": 1.49, "iao_charge_in_the_clean_stack": 1.52}, {"atom": "O80", "bonds_angstrom": {"Hf159": 2.025, "Hf150": 2.139, "Hf167": 2.285}, "bond_angles_degrees": [99.3, 110.6, 149.8], "iao_charge": -0.78, "iao_charge_in_the_clean_stack": -0.8}, {"atom": "Hf176", "bonds_angstrom": {"O234": 2.003, "O199": 2.015, "O185": 2.028, "O96": 2.048, "O125": 2.112, "O82": 2.708}, "iao_charge": 1.57, "iao_charge_in_the_clean_stack": 1.56}], "new_bonds_angstrom": {"O80–Hf167": 2.29, "O108–Hf152": 2.44, "O131–Hf175": 2.51, "O136–Hf164": 2.61, "Hf151–O231": 2.81, "Hf153–O255": 2.39, "Hf158–O200": 2.14, "Hf171–O227": 2.31, "Hf172–O250": 2.26, "Hf181–O237": 2.12, "O213–C264": 1.23, "O233–C264": 1.27, "O258–C264": 1.32}, "broken_bonds_angstrom": {"Zn29–O243": 2.63, "Zn36–O243": 2.39, "O72–Hf178": 3.41, "O80–Hf176": 3.11, "Hf144–O200": 3.4, "Hf146–O237": 3.08, "Hf147–O229": 2.99, "Hf150–O234": 3.41, "Hf153–O200": 3.98, "Hf159–O247": 2.94, "Hf160–O227": 3.03, "Hf161–O233": 3.48, "Hf164–O233": 3.23, "Hf172–O251": 3.57, "Hf178–O237": 3.43, "Hf182–O213": 3.16}, "largest_move_of_a_host_atom_angstrom": {"within 5 Å": 1.24, "beyond": 1.24}, "included_correction_for_periodic_images_eV": 0.33, "near_atoms_angstrom": {"O213": [0.44, 0.6, 0.03], "C264": [0.26, -0.46, 0.63], "O233": [-0.27, -1.5, 0.12], "O258": [0.63, -0.67, 1.88], "O77": [-2.43, 0.67, -0.25], "Hf158": [-1.06, 2.35, 0.06], "Hf182": [-0.4, -1.64, -2.05], "O194": [-1.3, 1.83, 2.08], "O210": [-0.53, 0.04, -3.02], "O72": [-1.94, -1.33, 2.17], "O195": [-0.2, 2.63, -1.83], "O136": [-2.45, -1.6, -1.52], "O125": [3.01, -1.32, 0.29], "O199": [1.32, -2.76, -1.49], "O196": [0.82, 3.31, 0.24], "Hf181": [-0.5, -2.73, 2.04], "Hf178": [0.13, 1.17, 3.25], "O205": [1.92, 1.51, 2.44], "Hf156": [2.87, -0.25, 1.94], "Hf164": [-3.35, -0.82, 0.79], "Hf175": [-0.76, 1.91, -3.63], "O82": [1.29, -3.82, 1.54], "Hf150": [1.57, 3.71, -1.92], "Hf176": [2.99, -3.29, -0.5], "O224": [-1.54, 0.51, 4.37], "O243": [1.2, 2.51, -3.89], "O229": [1.11, 0.32, 4.85], "O185": [4.33, -2.25, -1.61], "Hf146": [-2.85, -1.66, 4.07], "O94": [0.19, 2.77, 4.45], "Hf167": [1.01, -4.16, -3.05], "Hf174": [3.13, 1.62, -4.05], "Hf159": [0.22, 5.36, 0.76], "O190": [1.99, 0.33, -5.23], "O80": [0.84, -5.43, -1.16], "O96": [4.02, -3.89, 1.17], "O220": [-0.64, 1.19, -5.63], "O234": [3.81, -4.73, -1.62], "O191": [1.78, 5.04, -3.44], "Zn36": [1.08, 2.01, -6.22], "Zn29": [1.95, 4.61, -5.27], "O116": [3.49, 3.33, -5.48], "O68": [0.7, 3.91, -6.61], "O97": [2.44, 1.46, -7.6], "O122": [2.08, -4.73, -6.58]}}, "higher_forms_without_the_electronic_search": {"r²SCAN": [{"eV_higher": 1.0, "net_spin_moment_mu_B": 0, "new_bonds_angstrom": {"O77–C264": 1.37, "O82–Hf176": 2.51, "O133–Hf144": 2.42, "O136–Hf164": 2.46, "Hf153–O255": 2.39, "Hf158–O200": 2.12, "Hf172–O250": 2.26, "Hf181–O237": 2.19, "O213–C264": 1.34, "O233–C264": 1.38, "O258–C264": 1.49}, "broken_bonds_angstrom": {"In17–O242": 2.53, "O72–Hf178": 3.39, "O77–Hf168": 3.71, "Hf144–O200": 3.79, "Hf146–O237": 3.1, "Hf153–O200": 4.01, "Hf161–O233": 3.2, "Hf164–O233": 3.04, "Hf172–O251": 3.57, "Hf178–O237": 3.33}}]}}, {"charge": "+3", "formation_energy_eV": {"HSE06": -5.24, "HISS": -6.87}, "in_HSE06": {"net_spin_moment_mu_B": 1, "atoms": [{"atom": "C264", "bonds_angstrom": {"O213": 1.292, "O233": 1.373, "O258": 1.408}, "bond_angles_degrees": [105.4, 113.0, 121.4], "iao_charge": 0.43}, {"atom": "Zn29", "bonds_angstrom": {"O191": 1.889, "O68": 1.962, "O116": 2.024, "O122": 2.133}, "bond_angles_degrees": [82.9, 99.4, 110.3, 110.9, 117.4, 132.5], "iao_charge": 1.49, "iao_charge_in_the_clean_stack": 1.49}, {"atom": "O243", "bonds_angstrom": {"Hf175": 2.046, "Hf174": 2.121, "Hf150": 2.339}, "bond_angles_degrees": [98.7, 101.1, 139.2], "iao_charge": -0.87, "iao_charge_in_the_clean_stack": -0.95}, {"atom": "Zn36", "bonds_angstrom": {"O220": 1.976, "O68": 1.979, "O97": 2.015, "O190": 2.152}, "bond_angles_degrees": [79.3, 85.8, 105.3, 106.1, 132.4, 156.3], "iao_charge": 1.49, "iao_charge_in_the_clean_stack": 1.49}, {"atom": "O69", "bonds_angstrom": {"Hf144": 1.986, "Hf153": 2.0, "Zn54": 2.116}, "bond_angles_degrees": [96.2, 100.9, 139.2], "iao_charge": -0.82, "iao_charge_in_the_clean_stack": -0.86}, {"atom": "Hf147", "bonds_angstrom": {"O94": 2.042, "O99": 2.082, "O242": 2.112, "O255": 2.128, "O202": 2.129, "O224": 2.212, "O229": 2.517}, "iao_charge": 1.5, "iao_charge_in_the_clean_stack": 1.51}, {"atom": "O80", "bonds_angstrom": {"Hf159": 2.016, "Hf150": 2.112, "Hf167": 2.37}, "bond_angles_degrees": [99.2, 111.6, 148.7], "iao_charge": -0.78, "iao_charge_in_the_clean_stack": -0.8}, {"atom": "Hf176", "bonds_angstrom": {"O234": 1.988, "O199": 1.996, "O185": 2.025, "O96": 2.041, "O125": 2.069}, "iao_charge": 1.54, "iao_charge_in_the_clean_stack": 1.56}], "new_bonds_angstrom": {"O80–Hf167": 2.37, "O108–Hf152": 2.58, "O131–Hf175": 2.54, "O133–Hf144": 2.41, "Hf153–O255": 2.36, "Hf158–O200": 2.11, "Hf172–O250": 2.31, "Hf181–O237": 2.46, "O213–C264": 1.29, "O233–C264": 1.37, "O258–C264": 1.41}, "broken_bonds_angstrom": {"Zn29–O243": 2.62, "Zn36–O243": 2.43, "O69–Hf147": 2.85, "O80–Hf176": 3.15, "Hf144–O200": 3.62, "Hf150–O234": 3.38, "Hf153–O200": 3.77, "Hf158–O213": 2.99, "Hf159–O247": 2.88, "Hf161–O233": 3.07, "Hf172–O251": 3.44}, "largest_move_of_a_host_atom_angstrom": {"within 5 Å": 0.81, "beyond": 1.18}, "hirshfeld_spins": {"C264": 0.42, "O213": 0.17, "O258": 0.11, "O233": 0.07}, "hyperfine_couplings_MHz": [{"atom": "C264", "isotope": "C-13", "isotropic": 348.9, "principal_values": [294.1, 295.5, 457.0]}, {"atom": "O213", "isotope": "O-17", "isotropic": -49.2, "principal_values": [-110.1, -19.2, -18.3]}, {"atom": "O258", "isotope": "O-17", "isotropic": -45.4, "principal_values": [-80.1, -28.5, -27.7]}, {"atom": "O233", "isotope": "O-17", "isotropic": -24.7, "principal_values": [-46.8, -14.2, -13.1]}], "localised_orbitals": [{"eV": 1.64, "spin": "up", "filling": 1.0, "share_on_the_near_atoms": 0.95, "largest_shares": {"C264": 0.4, "O213": 0.19, "O258": 0.11, "O233": 0.09}}, {"eV": 4.54, "spin": "down", "filling": 0.0, "share_on_the_near_atoms": 0.88, "largest_shares": {"C264": 0.34, "O213": 0.12, "O258": 0.08, "Hf178": 0.07}}], "included_correction_for_periodic_images_eV": 0.19, "near_atoms_angstrom": {"C264": [0.05, -0.54, 0.5], "O213": [0.64, -0.04, -0.53], "O233": [-0.82, -1.55, 0.19], "O258": [0.78, -1.0, 1.62], "Hf182": [-0.3, -1.48, -1.97], "O77": [-2.39, 0.68, -0.27], "Hf158": [-1.07, 2.32, 0.11], "O194": [-1.26, 1.73, 2.13], "Hf178": [-0.11, 0.43, 3.1], "O195": [-0.18, 2.58, -1.78], "O72": [-1.73, -1.11, 2.39], "O205": [1.68, 1.29, 2.37], "O210": [-0.54, 0.06, -3.14], "O196": [0.81, 3.23, 0.32], "O136": [-2.4, -1.56, -1.76], "O199": [1.35, -2.79, -1.37], "Hf181": [-0.51, -2.79, 1.89], "Hf156": [2.86, -0.32, 1.87], "O125": [3.27, -1.41, 0.29], "Hf175": [-0.72, 1.96, -3.63], "Hf150": [1.58, 3.7, -1.86], "Hf176": [3.09, -3.3, -0.54], "O224": [-1.7, 0.41, 4.41], "O243": [1.23, 2.53, -3.85], "Hf153": [-2.96, 1.97, 3.53], "O229": [0.83, 0.45, 4.99], "O94": [-0.04, 2.65, 4.36], "Hf167": [1.02, -4.12, -2.98], "O185": [4.4, -2.26, -1.69], "Hf159": [0.25, 5.29, 0.85], "Hf174": [3.15, 1.64, -4.04], "O190": [2.02, 0.38, -5.23], "O80": [0.88, -5.48, -1.05], "O96": [4.02, -3.93, 1.17], "O220": [-0.62, 1.26, -5.65], "O69": [-2.45, 3.72, 4.34], "O191": [1.72, 5.04, -3.39], "Hf147": [-1.03, 1.85, 5.96], "O234": [3.83, -4.78, -1.64], "Zn36": [1.1, 2.05, -6.23], "O255": [-3.15, 1.67, 5.86], "Hf144": [-2.7, -5.34, 4.01], "Zn29": [1.94, 4.65, -5.22], "O116": [3.48, 3.36, -5.48], "O242": [-0.83, 0.22, 7.29], "O202": [0.76, 2.28, 7.04], "O68": [0.71, 3.96, -6.58], "Zn54": [-3.53, 3.66, 6.16], "O99": [-1.72, 3.48, 7.05], "O97": [2.45, 1.49, -7.61], "O122": [2.09, -4.71, -6.57]}}, "higher_forms_without_the_electronic_search": {"r²SCAN": [{"eV_higher": 0.32, "net_spin_moment_mu_B": 1, "new_bonds_angstrom": {"O77–C264": 1.37, "O133–Hf144": 2.38, "Hf153–O255": 2.37, "Hf158–O200": 2.1, "Hf172–O250": 2.31, "Hf181–O237": 2.55, "O213–C264": 1.34, "O233–C264": 1.37}, "broken_bonds_angstrom": {"O69–Hf147": 2.88, "Hf144–O200": 3.66, "Hf153–O200": 3.84, "Hf161–O233": 2.94, "Hf172–O251": 3.57}}, {"eV_higher": 0.41, "net_spin_moment_mu_B": 1, "new_bonds_angstrom": {"O80–Hf167": 2.36, "O108–Hf152": 2.46, "O131–Hf175": 2.45, "Hf150–O243": 2.39, "Hf151–O231": 2.63, "Hf153–O211": 2.82, "Hf153–O255": 2.22, "Hf171–O227": 2.37, "Hf172–O250": 2.25, "Hf181–O237": 2.35, "O213–C264": 1.32, "O233–C264": 1.35, "O258–C264": 1.4}, "broken_bonds_angstrom": {"Zn29–O243": 2.56, "O80–Hf176": 3.14, "Hf144–O186": 2.95, "Hf150–O234": 3.33, "Hf153–O200": 3.72, "Hf160–O227": 2.95, "Hf161–O233": 3.06, "Hf172–O251": 3.51}}, {"eV_higher": 0.83, "net_spin_moment_mu_B": 1, "new_bonds_angstrom": {"O80–Hf167": 2.42, "O108–Hf152": 2.57, "O131–Hf175": 2.54, "O133–Hf144": 2.39, "Hf150–O243": 2.39, "Hf153–O255": 2.4, "Hf158–O200": 2.06, "Hf158–C264": 2.84, "Hf172–O250": 2.35, "O213–C264": 1.21, "O258–C264": 1.28}, "broken_bonds_angstrom": {"Ga9–O241": 2.58, "Zn29–O243": 2.6, "O69–Hf147": 2.89, "O80–Hf176": 3.1, "Hf144–O200": 3.57, "Hf150–O234": 3.33, "Hf153–O200": 3.63, "Hf158–O213": 3.13, "Hf172–O251": 3.21}}]}}, {"charge": "+2", "formation_energy_eV": {"HSE06": -2.84, "HISS": -3.98}, "in_HSE06": {"net_spin_moment_mu_B": 0, "atoms": [{"atom": "C264", "bonds_angstrom": {"O213": 1.249, "O233": 1.385, "Hf158": 2.506}, "bond_angles_degrees": [109.0, 111.5, 128.2], "iao_charge": 0.2}, {"atom": "Zn29", "bonds_angstrom": {"O191": 1.884, "O68": 1.959, "O116": 2.017, "O122": 2.126}, "bond_angles_degrees": [83.6, 99.8, 109.1, 110.9, 117.6, 132.8], "iao_charge": 1.49, "iao_charge_in_the_clean_stack": 1.49}, {"atom": "O243", "bonds_angstrom": {"Hf175": 2.046, "Hf174": 2.12, "Hf150": 2.339}, "bond_angles_degrees": [98.9, 101.0, 139.7], "iao_charge": -0.86, "iao_charge_in_the_clean_stack": -0.95}, {"atom": "Zn36", "bonds_angstrom": {"O68": 1.974, "O220": 1.975, "O97": 2.033, "O190": 2.111}, "bond_angles_degrees": [79.4, 86.7, 104.9, 105.6, 132.9, 156.1], "iao_charge": 1.49, "iao_charge_in_the_clean_stack": 1.49}, {"atom": "O69", "bonds_angstrom": {"Hf144": 1.992, "Hf153": 2.003, "Zn54": 2.113}, "bond_angles_degrees": [96.8, 100.7, 140.3], "iao_charge": -0.83, "iao_charge_in_the_clean_stack": -0.86}, {"atom": "Hf147", "bonds_angstrom": {"O94": 2.049, "O99": 2.097, "O242": 2.107, "O255": 2.119, "O202": 2.139, "O224": 2.217, "O229": 2.406}, "iao_charge": 1.49, "iao_charge_in_the_clean_stack": 1.51}, {"atom": "O80", "bonds_angstrom": {"Hf159": 2.019, "Hf150": 2.113, "Hf167": 2.355}, "bond_angles_degrees": [99.5, 112.5, 147.8], "iao_charge": -0.78, "iao_charge_in_the_clean_stack": -0.8}, {"atom": "Hf176", "bonds_angstrom": {"O234": 1.993, "O199": 1.994, "O185": 2.018, "O96": 2.037, "O125": 2.069}, "iao_charge": 1.54, "iao_charge_in_the_clean_stack": 1.56}], "new_bonds_angstrom": {"O80–Hf167": 2.35, "O131–Hf175": 2.55, "O133–Hf144": 2.36, "Hf153–O255": 2.36, "Hf158–O200": 2.22, "Hf158–C264": 2.51, "Hf172–O250": 2.36, "O213–C264": 1.25, "O233–C264": 1.39}, "broken_bonds_angstrom": {"Zn29–O243": 2.64, "Zn36–O243": 2.44, "O69–Hf147": 2.88, "O80–Hf176": 3.17, "Hf144–O200": 3.56, "Hf150–O234": 3.42, "Hf153–O200": 3.79, "Hf158–O213": 3.18, "Hf159–O247": 2.89, "Hf161–O233": 3.36, "Hf164–O233": 2.86, "Hf172–O251": 3.63}, "largest_move_of_a_host_atom_angstrom": {"within 5 Å": 1.19, "beyond": 0.91}, "localised_orbitals": [{"eV": 0.54, "spin": "both", "filling": 1.0, "share_on_the_near_atoms": 0.87, "largest_shares": {"C264": 0.36, "O213": 0.2, "O233": 0.09}}], "included_correction_for_periodic_images_eV": 0.04, "near_atoms_angstrom": {"C264": [0.0, 0.0, 0.0], "O213": [0.87, -0.03, -0.9], "O233": [-0.61, -1.24, 0.09], "O258": [0.89, -0.98, 2.07], "Hf158": [-1.06, 2.26, 0.16], "O77": [-2.5, 0.66, -0.25], "Hf182": [-0.27, -1.58, -2.05], "O194": [-1.28, 1.75, 2.15], "O195": [-0.2, 2.52, -1.76], "O72": [-1.76, -1.09], "Hf181": [-0.4, -2.56, 1.8], "Hf178": [-0.04, 0.5, 3.14], "O210": [-0.56, -0.02, -3.2], "O205": [1.74, 1.39, 2.47], "O136": [-2.35, -1.62, -1.76], "O196": [0.8, 3.24, 0.33], "Hf156": [2.8, -0.34, 1.91], "O199": [1.37, -2.86, -1.43], "O125": [3.22, -1.42, 0.3], "Hf175": [-0.73, 1.9, -3.61], "Hf150": [1.57, 3.65, -1.84], "Hf176": [3.09, -3.32, -0.52], "O243": [1.22, 2.47, -3.83], "O224": [-1.7, 0.43, 4.4], "Hf153": [-2.95, 1.98, 3.52], "O94": [-0.03, 2.66, 4.35], "O229": [0.78, 0.49, 5.1], "O185": [4.38, -2.28, -1.68], "Hf167": [1.05, -4.19, -3.02], "Hf174": [3.15, 1.61, -4.04], "Hf159": [0.24, 5.35, 0.84], "O190": [2.01, 0.36, -5.25], "O80": [0.86, 5.49, -1.08], "O96": [4.05, -3.96, 1.15], "O220": [-0.63, 1.23, -5.65], "O69": [-2.44, 3.74, 4.31], "O191": [1.75, 4.98, -3.38], "Hf147": [-1.01, 1.86, 5.95], "O234": [3.83, -4.79, -1.64], "Zn36": [1.1, 2.0, -6.22], "O255": [-3.12, 1.7, 5.86], "Hf144": [-2.65, -5.3, 3.98], "Zn29": [1.95, 4.6, -5.22], "O116": [3.49, 3.33, -5.47], "O242": [-0.85, 0.29, 7.36], "O202": [0.75, 2.35, 7.05], "O68": [0.72, 3.91, -6.57], "Zn54": [-3.51, 3.68, 6.13], "O99": [-1.7, 3.51, 7.04], "O97": [2.47, 1.45, -7.62], "O122": [2.1, -4.74, -6.55]}}, "higher_forms_without_the_electronic_search": {"r²SCAN": [{"eV_higher": 0.04, "net_spin_moment_mu_B": 0, "new_bonds_angstrom": {"O80–Hf167": 2.35, "O131–Hf175": 2.52, "O133–Hf144": 2.37, "Hf150–O243": 2.35, "Hf153–O255": 2.36, "Hf158–O200": 2.22, "Hf158–C264": 2.51, "Hf172–O250": 2.37, "O213–C264": 1.25, "O233–C264": 1.41}, "broken_bonds_angstrom": {"Zn29–O243": 2.64, "Zn36–O243": 2.43, "O69–Hf147": 2.87, "O80–Hf176": 3.16, "Hf144–O200": 3.54, "Hf150–O234": 3.41, "Hf153–O200": 3.8, "Hf158–O213": 3.2, "Hf159–O247": 2.87, "Hf161–O233": 3.34, "Hf172–O251": 3.62}}, {"eV_higher": 0.13, "net_spin_moment_mu_B": 0, "new_bonds_angstrom": {"O82–Hf176": 2.66, "O108–Hf152": 2.42, "Hf158–C264": 2.36, "Hf179–O198": 2.25, "Hf181–O237": 2.26, "O213–C264": 1.25, "O258–C264": 1.35}, "broken_bonds_angstrom": {"O88–Hf152": 2.99, "Hf146–O237": 3.12, "Hf158–O213": 3.12, "Hf179–O237": 3.38}}, {"eV_higher": 0.44, "net_spin_moment_mu_B": 0, "new_bonds_angstrom": {"O80–Hf167": 2.36, "O108–Hf152": 2.5, "O131–Hf175": 2.42, "Hf150–O243": 2.4, "Hf151–O231": 2.6, "Hf153–O255": 2.24, "Hf171–O227": 2.43, "Hf172–O250": 2.27, "Hf181–O237": 2.3, "O213–C264": 1.36, "O233–C264": 1.44, "O258–C264": 1.47}, "broken_bonds_angstrom": {"Zn29–O243": 2.56, "O80–Hf176": 3.15, "Hf144–O186": 2.92, "Hf150–O234": 3.33, "Hf153–O200": 3.73, "Hf160–O227": 2.86, "Hf161–O233": 3.09, "Hf172–O251": 3.55}}, {"eV_higher": 0.62, "net_spin_moment_mu_B": 0, "new_bonds_angstrom": {"O82–Hf176": 2.69, "Hf151–O231": 2.7, "Hf153–O255": 2.25, "Hf158–C264": 2.37, "Hf171–O227": 2.73, "Hf172–O250": 2.25, "Hf178–C264": 2.71, "Hf181–O237": 2.31, "O213–C264": 1.28, "O233–C264": 1.32}, "broken_bonds_angstrom": {"Hf144–O186": 2.9, "Hf153–O200": 3.77, "Hf161–O233": 3.26, "Hf164–O233": 3.02, "Hf172–O251": 3.7}}, {"eV_higher": 0.81, "net_spin_moment_mu_B": 0, "new_bonds_angstrom": {"O133–Hf144": 2.33, "O136–Hf164": 2.75, "O139–Hf145": 2.44, "Hf158–O200": 2.09, "Hf164–C264": 2.33, "Hf172–O250": 2.3, "Hf181–O237": 2.32, "O213–C264": 1.28, "O233–C264": 1.33}, "broken_bonds_angstrom": {"Hf144–O200": 3.68, "Hf153–O200": 3.61, "Hf161–O233": 2.88, "Hf164–O233": 3.05, "Hf172–O251": 3.52, "Hf178–O237": 3.02}}, {"eV_higher": 1.1, "net_spin_moment_mu_B": 0, "new_bonds_angstrom": {"O72–C264": 1.43, "O82–Hf152": 2.61, "O135–C264": 1.43, "O136–Hf164": 2.17, "Hf146–C264": 2.15, "Hf164–O254": 2.25, "Hf179–O198": 2.21, "Hf181–O237": 2.26, "O184–C264": 1.4}, "broken_bonds_angstrom": {"O72–Hf146": 2.94, "O72–Hf178": 3.45, "O135–Hf164": 2.83, "Hf164–O233": 3.21, "Hf168–O218": 3.44, "Hf179–O237": 3.11, "Hf181–O251": 3.05}}, {"eV_higher": 1.53, "net_spin_moment_mu_B": 0, "new_bonds_angstrom": {"O72–C264": 1.43, "O133–Hf144": 2.25, "O136–Hf164": 2.25, "Hf164–C264": 2.2, "Hf179–O198": 2.56, "O184–C264": 1.41, "O194–C264": 1.47}, "broken_bonds_angstrom": {"O72–Hf164": 3.08, "O135–Hf166": 3.46, "Hf144–O200": 3.2, "Hf146–O224": 3.01, "Hf146–O237": 3.34, "Hf181–O251": 2.96}}]}}], "charges_tried_and_not_held": {"r²SCAN": {"0": "an electron lay in the stack's own empty states, wholly or in part"}}, "agreement_of_the_functionals": {"formation_energies_of_one_sign": "3 of 3"}, "run_times": ["r²SCAN relaxation in our DFT code (263 atoms): 108 s on 16 vCPUs (AMD EPYC).", "search of the defect's forms with the learned potential PET-MAD, 2 runs (264 atoms): 531 to 1,067 s each on 16 vCPUs (AMD EPYC, Intel Xeon).", "r²SCAN single point with a search for lower states in our DFT code (263 atoms): 173 s on 32 vCPUs (AMD EPYC).", "r²SCAN rough single points on the proposed forms in our DFT code, 8 runs (264 atoms): 241 to 368 s each on 16 vCPUs (AMD EPYC 9755, Intel Xeon 6975P-C).", "r²SCAN relaxation in our DFT code, 23 runs (263 to 264 atoms): 14 to 40 s each on one H100.", "relaxations with a learned potential, and not DFT, 6 runs (264 atoms): 7 to 25 s each on one shared H100.", "r²SCAN single point with a search for lower states in our DFT code, 3 runs (264 atoms): 21 to 34 s each on one H100.", "HSE06 relaxation in our DFT code, 2 runs (263 to 526 atoms): 42 to 44 s each on one H200.", "HSE06 single point with a search for lower states in our DFT code (263 atoms): 1,211 s on 32 vCPUs (AMD EPYC).", "HSE06 relaxation in our DFT code, 8 runs (264 to 527 atoms): 28 to 238 s each on one H100.", "HSE06 single point with a search for lower states in our DFT code, 5 runs (264 atoms): 66 to 215 s each on one H100.", "HISS single point with a search for lower states in our DFT code, 3 runs (264 atoms): 83 to 88 s each on one H100.", "HISS single point with a search for lower states in our DFT code (263 atoms): 1,617 s on 32 vCPUs (AMD EPYC).", "TASK single point with a search for lower states in our DFT code, 3 runs (264 atoms): 18 to 20 s each on one H100.", "TASK single point with a search for lower states in our DFT code (263 atoms): 174 s on 32 vCPUs (AMD EPYC)."]}